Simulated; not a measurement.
{"formula": "Zr2ZnSi", "space_group": "P2_1/m", "property": "orbital make-up of the electronic states", "method": {"name": "r²SCAN, with Löwdin's projections of the states", "program": "our DFT code", "known_error": "In our tests on 61 crystals, our DFT code and VASP agreed within 0.05 eV on a centre and 1 point on a share nine times in ten, but another choice of orbitals often changes a share by 10 to 60% of itself, and typically moves a centre by 0.1 eV, or by 0.3 for an early metal's d and 0.7 for a metal's p."}, "notes": ["Our DFT code projects the states on free atoms' orbitals, made orthogonal by Löwdin's method, and our own script averages over energy, so counts and shares are approximate.", "A shell's centre is the mean energy of the middle 80% of its filled states, over all its element's atoms, and its marks are the means around their 10% and 90% points. Its count includes its share of the bonds, so a formally empty shell has one too.", "In our tests against measurement (in arXiv:1505.05245 and arXiv:2007.11150), r²SCAN put the d states of Zn and Cd 1.6 to 3.2 eV too high.", "Energies are from the Fermi level, and states are counted down to −17 eV. A shell may have gaps between its marks, so its centre is a mean and needn't be a level. Weight in a distant band can pull a mark far out, and the centre too.", "Densities of states are of both spins, and are converged to about 5%, except beside narrow peaks and in dips. Those at the Fermi level are averaged over about 0.1 eV, so beside a steep edge they take in its tail.", "The rest of the states lies in shells that aren't named, such as most elements' outer s, or in no orbital, as between the atoms. Most metals' empty p shells aren't projected on, so their neighbours' counts and shares take in part of that weight."], "values": {"filled_shells": {"Zr 4d": {"electrons_per_atom": 3.2, "centre_eV": -1.59, "lower_mark_eV": -5.3, "upper_mark_eV": -0.3}, "Zn 3d": {"electrons_per_atom": 9.9, "centre_eV": -7.26, "lower_mark_eV": -7.5, "upper_mark_eV": -7.0}, "Si 3p": {"electrons_per_atom": 3.3, "centre_eV": -2.76, "lower_mark_eV": -5.6, "upper_mark_eV": -1.1}}, "states_at_the_fermi_level_per_eV_per_atom": 0.6, "mean_states_per_eV_per_atom_in_ranges_from_the_fermi_level": {"−1.5 to 0 eV": 0.83, "−0.3 to 0 eV": 0.65, "0 to 0.3 eV": 0.55, "0 to 1.5 eV": 0.4}, "shares_at_the_fermi_level_percent": {"Zr 4d": 86, "Si 3p": 3, "Zn 3d": 1, "the rest": 9}, "states_at_the_fermi_level_per_eV_per_atom_of_its_element": {"Zr 4d": 1.03, "Zn 3d": 0.028, "Si 3p": 0.082}}, "structure": {"cell": {"a": 5.407, "b": 3.766, "c": 7.702, "beta": 110.05}, "sites": [["Zr", "2e", 0.2091, 0.25, 0.4249], ["Zr", "2e", 0.724, 0.25, 0.9307], ["Zn", "2e", 0.6302, 0.25, 0.2887], ["Si", "2e", 0.1385, 0.25, 0.7896]], "relaxed_in": "r²SCAN", "starting_structure": "a calculated one from the Alexandria database"}, "ground_state": {"method": "r²SCAN", "program": "our DFT code", "energy_above_hull_meV_per_atom": 38, "magnetic_order": "none"}, "notes_on_the_results": {"notes": ["Within 1.5 eV of the Fermi level the density of states, per eV and atom and averaged over about 0.1 eV, is highest (1.28) at −0.75 eV. It stays above half of that from −1.08 to −0.18 eV. Within 1.5 eV of the Fermi level it is lowest (0.25) at +1.10 eV."]}, "run_times": {"this_property": ["Our DFT code, r²SCAN single point with density of states (8 atoms, 350 k-points, 1,989-point k-mesh for the density of states): 25 s on 16 vCPUs (AMD EPYC)."]}}